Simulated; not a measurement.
{"formula": "KNaGa2I4", "space_group": "P2/m", "property": "effective masses", "method": {"name": "r²SCAN+rVV10 without spin–orbit coupling or phonons, as the bare bands' conductivity masses, averaged over each edge's carriers at 300 K", "program": "The DFT code and BoltzTraP2 26.3.1", "known_error": "In our tests against HSE06 with spin–orbit coupling, r²SCAN's mean masses were 8% off for the electrons of 12 semiconductors and 13% off for the holes of nine, which were mostly too light."}, "notes": ["A carrier's mass is the harmonic mean over directions.", "The distance to the next band is the least at one k-point, among the states within 0.1 eV of the edge.", "Spin–orbit coupling on its heavy atoms can change the masses markedly.", "Coordinates of k are in the reciprocal axes of the conventional cell.", "The remaining notes are on the crystal's structure and ground state.", "The gap of a halide in r²SCAN+rVV10 is typically 25 to 35% too narrow, by our tests."], "values": {"electron_mass_mₑ": 0.46, "electron_masses_by_direction_mₑ": {"along c": 0.32, "along b": 0.34, "normal to the bc plane": 1.8}, "electron_density_of_states_mass_mₑ": 0.55, "effective_density_of_conduction_states_at_300_K_per_cm3": 1e+19, "conduction_bottom_at": "zone-boundary point k = (0.5, 0, 0)", "distance_to_the_next_conduction_band_eV": 0.56, "hole_mass_mₑ": 2.0, "hole_masses_by_direction_mₑ": {"at 9° from the normal to the bc plane": 1.1, "along b": 2.9, "at 9° from c": 3.2}, "hole_density_of_states_mass_mₑ": 2.7, "effective_density_of_valence_states_at_300_K_per_cm3": 1.1e+20, "valence_top_at": "zone-boundary point k = (0.5, 0, 0)", "distance_to_the_next_valence_band_eV": 0.28}, "structure": {"cell": {"a": 8.139, "b": 4.682, "c": 8.153, "beta": 109.28}, "sites": [["K", "1a", 0, 0, 0], ["Na", "1f", 0, 0.5, 0.5], ["Ga", "1e", 0.5, 0.5, 0], ["Ga", "1g", 0.5, 0, 0.5], ["I", "2m", 0.2501, 0, 0.7391], ["I", "2n", 0.2582, 0.5, 0.2642]], "relaxed_in": "r²SCAN+rVV10", "starting_structure": "a calculated one from the Alexandria database"}, "ground_state": {"method": "r²SCAN+rVV10", "program": "dft", "energy_above_hull_meV_per_atom": 117, "magnetic_order": "none"}, "run_times": {"this_property": ["r²SCAN+rVV10 single point with band energies, 5 runs (8 atoms, 32 k-points): from 8 s (bands at 261 k-points) to 27 s (bands at 320 k-points) on 16 vCPUs, summing to 74 s.", "r²SCAN+rVV10 single point with band energies (8 atoms, 32 k-points, bands at 23 k-points): 10 s on 4 vCPUs (Intel Xeon).", "BoltzTraP2, band interpolation and Boltzmann transport (8 atoms, 4 bands, 602 irreducible k-points): 32 s on 4 vCPUs (AMD EPYC).", "Together these used 23 vCPU-minutes."]}}